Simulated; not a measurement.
{"formula": "MgCrN2", "space_group": "Pna2_1", "property": "Bader charges", "method": {"name": "r²SCAN, with Bader's analysis of the density", "program": "our DFT code", "known_error": "In our tests on over 100 crystals, our DFT code's and VASP's mean charges of an element differed by 0.01 e in the median, and by about 0.3 e at most, in perchlorates, where our DFT code's match a calculation with all the electrons."}, "notes": ["A Bader charge is not an oxidation state: in a salt it's usually smaller, and in an alloy it also counts how the atoms share the space.", "Our own script averages the atoms' charges, and gives any maximum of the density on a bond between two like atoms of a non-metal or metalloid to those atoms.", "Electrons between the atoms, as in an electride, count as an atom's unless the density has a maximum there.", "The remaining notes are on the crystal's structure and ground state.", "r²SCAN can give a metal moments that are too large, or that the real one lacks, and can choose the wrong order."], "caution": "The crystal's structure or ground state is in some doubt; see the notes after the results.", "values": {"mean_charges_e": {"Mg": 1.7, "Cr": 1.68, "N": -1.69}, "mean_basin_volumes_Å3": {"Mg": 5.2, "Cr": 8.6, "N": 16.4}}, "structure": {"cell": {"a": 5.621, "b": 6.552, "c": 5.062}, "sites": [["Mg", "4a", 0.09, 0.1222, 0], ["Cr", "4a", 0.0739, 0.6278, 0.0091], ["N", "4a", 0.0604, 0.6056, 0.3745], ["N", "4a", 0.1039, 0.1443, 0.4183]], "relaxed_in": "r²SCAN", "starting_structure": "a calculated one from the Materials Project"}, "ground_state": {"method": "r²SCAN", "program": "our DFT code", "energy_above_hull_meV_per_atom": 55, "magnetic_order": "ferromagnetic"}, "notes_on_the_results": {"notes": ["The remaining notes are on the crystal's structure and ground state.", "Another structure of this formula, one built by analogy with a form of MgMnN₂, in space group C2/m, lies 21 meV per atom below the crystal.", "The ground state's bands, in r²SCAN, touch or overlap only slightly, and that functional can close a real gap."]}, "run_times": {"this_property": ["Our DFT code, r²SCAN single point with Bader charges (16 atoms, 480 k-points, spin-polarised): 52 s on 16 vCPUs (AMD EPYC)."]}}